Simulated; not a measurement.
{"formula": "Tl3CrSe4", "space_group": "I-43m", "property": "relaxed structure and formation energy", "method": {"name": "r²SCAN+rVV10", "program": "our DFT code"}, "notes": ["A learned potential took the relaxation's first steps, and DFT finished it. No distortion of lower symmetry was looked for, except any that an order of spins or orbitals brings, so the crystal may be unstable against one.", "The values with spin–orbit coupling rest on a further run, with no atom moved and the spins started along c. All the others leave it out. In our tests on six compounds, our DFT code and VASP differed by 0.01 eV per atom on average in the coupling's effect on the formation energy.", "The hull is built from a list of measured and predicted phases of these elements, in the same method. Most of those were relaxed by a learned potential and then loosely by DFT, which in a few left the potential's cell as it was.", "In our tests the cohesive energies of 22 transition metals missed by 0.4 eV per atom on average, and a compound carries its elements' errors in proportion.", "Without spin–orbit coupling, which lowers free atoms of Tl, Pb, Bi and Po, the cohesive energy is too high.", "The states at the Fermi level are averaged over about 0.1 eV.", "The formation energy is relative to hcp Tl, antiferromagnetic bcc Cr and trigonal Se.", "Our list of phases has no other structure of this formula, so none was compared.", "Without a U, r²SCAN+rVV10 can turn an insulating sulfide or selenide with moments into a metal, as r²SCAN did GaV₄S₈ in our tests, though most such metals had no gap in HSE06 either.", "r²SCAN+rVV10 can give a metal moments that are too large, or that the real one lacks, and can choose the wrong order."], "caution": "Some of these results are doubtful; see the notes after them.", "values": {"formation_energy_eV_per_atom": -0.455, "energy_above_hull_meV_per_atom": 90, "cohesive_energy_eV_per_atom": 3.16, "band_gap_eV": 0.0, "states_at_fermi_level_per_eV_per_atom": 0.18, "unenhanced_sommerfeld_coefficient_mJ_per_K2_per_mol_of_atoms": 0.41, "density_g_per_cm3": 7.24, "volume_Å3_per_atom": 28.13, "magnetic_order": "ferromagnetic", "kind_of_order_is_decided_in_this_method": false, "net_moment_μB_per_formula_unit": 1.0, "formation_energy_with_spin_orbit_eV_per_atom": -0.407, "band_gap_with_spin_orbit_eV": 0.0, "states_at_fermi_level_with_spin_orbit_per_eV_per_atom": 0.18, "dimensions_of_bonding": 3, "is_polar": false, "nearest_neighbours_Å": {"Cr–Se": 2.27, "Tl–Se": 3.13}, "neighbours": {"Tl": "4 Se at 3.13 Å [TlSe₄, with angles of 73 and 131°]", "Cr": "4 Se at 2.27 Å [CrSe₄ tetrahedron]", "Se": "1 Cr at 2.27 Å and 3 Tl at 3.13 Å"}, "shortest_distances_of_other_pairs_Å": {"Tl–Tl": 3.83, "Tl–Cr": 3.83}, "lowest_mixture_of_other_formulas": [{"formula": "TlSe", "space_group": "I4/mcm", "share_of_atoms": 0.5, "formation_energy_eV_per_atom": -0.371, "structure_is_from": "the Materials Project"}, {"formula": "TlCrSe2", "space_group": "P-3m1", "share_of_atoms": 0.5, "formation_energy_eV_per_atom": -0.72, "structure_is_by_analogy": true}], "energy_above_that_mixture_meV_per_atom": 90}, "structure": {"cell": {"a": 7.663}, "sites": [["Tl", "6b", 0, 0.5, 0.5], ["Cr", "2a", 0, 0, 0], ["Se", "8c", 0.1708, 0.1708, 0.1708]], "relaxed_in": "r²SCAN+rVV10", "before_relaxation": {"source": "a calculated one, made by putting other elements into a structure from the Materials Project or the Crystallography Open Database and relaxing it with the learned potential PET-OMat", "space_group": "I-43m", "cell": {"a": 7.875}, "sites": [["Tl", "6b", 0, 0.5, 0.5], ["Cr", "2a", 0, 0, 0], ["Se", "8c", 0.1659, 0.1659, 0.1659]]}}, "notes_on_the_results": {"notes": ["Through its 4 Se, Tl shares edges with 2 Cr, and corners with 8 Tl (Tl–Se–Tl 120°). Through its 4 Se, Cr shares edges with 6 Tl.", "The relaxed crystal is itself among the listed phases, one built by analogy with a form of Tl₃VSe₄.", "The magnetic order is undecided, since the lowest states are too close to rank with confidence.", "Its electrons could fill whole bands, but these overlap the next by at least 1.47 eV."], "on_the_method": {"known_error": "On compounds with a large volume per atom in our tests, it missed measured formation enthalpies by 0.06 eV per atom and volumes by 1.7% on average. Its competing phases and elements may have used any of our builds. Put on one zero, their energies agreed within 0.13 meV per atom in nine of ten, but about one magnetic run in fifty ended in another state."}}, "run_times": {"relaxation_and_ground_state": ["Our DFT code, r²SCAN+rVV10 single point, 6 runs (8 atoms): from 9 s (32 k-points, spin-polarised) to 16 s (6×6×6 k-mesh, spin-polarised, light settings) on 4 vCPUs, summing to 70 s.", "Our DFT code, r²SCAN+rVV10 single point, 5 runs (spin-polarised, light settings): from 5 s (16 atoms, 108 k-points) to 22 s (32 atoms, 64 k-points) on 16 vCPUs (AMD EPYC), summing to 55 s.", "Our DFT code, r²SCAN+rVV10 relaxation, 3 runs (spin-polarised): from 12 s (8 atoms, 8×8×8 k-mesh, 4 steps) to 28 s (16 atoms, 256 k-points, 2 steps) on 16 vCPUs, summing to 55 s.", "Our DFT code, r²SCAN+rVV10 single point with band energies, 2 runs (8 atoms, 8×8×8 k-mesh, spin-polarised): 8 s (bands at 7 k-points) and 12 s (bands at 50 k-points) on 16 vCPUs (AMD EPYC).", "Our DFT code, r²SCAN+rVV10 single point with density of states (8 atoms, 5×5×5 k-mesh, 10×10×10 k-mesh for the density of states, spin-polarised): 8 s on 16 vCPUs (AMD EPYC).", "Our DFT code, r²SCAN+rVV10+SOC single point with density of states (8 atoms, 5×5×5 k-mesh, 10×10×10 k-mesh for the density of states): 28 s on 16 vCPUs (AMD EPYC).", "Together these used 49 vCPU-minutes."]}}